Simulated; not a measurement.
{"formula": "TiCr2B4", "space_group": "Immm", "property": "optical response and colour of a metal", "method": {"name": "r²SCAN", "program": "dft", "known_error": "In our tests on 21 metals, its reflectance near 633 nm missed the measured one by 4 percentage points in the median, but by 19 to 28 in copper, TiN and AuAl₂, and in an earlier test by 38 in VN."}, "notes": ["The spectrum is that of independent particles, without local fields or spin–orbit coupling. The free electrons' damping isn't calculated, but taken as 0.1 eV. The transitions between bands are smeared by 0.1 eV, and their lifetimes, which would smooth peaks and dips, are left out.", "A reflectance is a flat surface's at normal incidence, and the colour is that of its mirror reflection in daylight. They and ε are means over polarisations. The film is free-standing and has that mean ε, and the sunlight is AM1.5G. The sphere is far smaller than the wavelength, and a value for a range is a mean over photon energy.", "These are the figures of the magnetic order that is given, and can change much with that order. The plasma energy and colour can be far off if the moments are false. Its magnetic order, with its orbitals, has less symmetry than the structure, and so adds to any difference between polarisations. Domains, or warmth, would average that part out.", "The lowest plasmon is taken as the first energy at which ε₁ rises through zero with an ε₂ under 2, or under 5 if that zero is sharp. The strongest peak of energy loss can lie far higher. Over 8 eV ε₁ often grazes zero, so the plasmon can be many eV wide, and another zero could have counted. Its energy hasn't been tested against measurement.", "The remaining notes are on the crystal's structure and ground state.", "r²SCAN puts the magnetic metals Cr, Fe and Co too low in energy beside many of their compounds, so one that has been made can seem unstable, most of all where that element is among its competing phases.", "r²SCAN can give a metal moments that are too large, or that the real one lacks, and can choose the wrong order."], "caution": "The crystal's structure or ground state is in some doubt; see the notes after the results.", "values": {"unscreened_plasma_energy_of_free_electrons_eV": 2.9, "polarisation_of_plasmon_and_onset": "along a", "lowest_plasmon_eV": 10.19, "interband_onset_eV": null, "reflectance_percent": {"450 nm": 46, "550 nm": 50, "633 nm": 55, "650 nm": 56}, "permittivity_at_633_nm": {"ε1": -0.54, "ε2": 21}, "interband_ε2": {"0.5 eV": 77, "0.75 eV": 46, "1 eV": 40, "1.25 eV": 34, "1.5 eV": 29, "2 eV": 21, "3 eV": 15, "5 eV": 11}, "plasmonic_quality_−ε1/ε2_at_633_nm": 0.03, "colour_CIELAB": {"L*": 76, "a*": 4, "b*": 5, "C*": 6}, "sunlight_absorbed_by_an_opaque_piece_percent": 43, "daylight_through_a_10_nm_film_percent": 26, "width_of_hyperbolic_range_eV": null, "absorption_of_a_small_sphere_in_water_um2_per_um3": {"400 to 700 nm": 14, "700 to 1350 nm": 4.6}, "mean_interband_ε2_from_800_to_2500_nm": 42}, "structure": {"cell": {"a": 2.972, "b": 3.097, "c": 12.979}, "sites": [["Ti", "2a", 0, 0, 0], ["Cr", "4j", 0.5, 0, 0.1873], ["B", "4i", 0, 0, 0.4317], ["B", "4j", 0.5, 0, 0.3593]], "relaxed_in": "r²SCAN", "starting_structure": "a calculated one from the Alexandria database"}, "ground_state": {"method": "r²SCAN", "program": "dft", "energy_above_hull_meV_per_atom": 55, "magnetic_order": "antiferromagnetic"}, "notes_on_the_results": {"notes": ["The free electrons' plasma energy is 2.90 eV (3.3 along a, 2.7 along b and 2.6 along c). The plasmon is given for light polarised along a, where the crystal conducts best. That polarisation's ε₁ first rises through zero at 0.78 eV, but with an ε₂ of 38 that is too damped to count as a plasmon. The lowest zero that is sharp, or has little loss, is the plasmon at 10.19 eV.", "For light polarised along a, the ε₂ of the transitions between bands is already over 1 at 0.3 eV, the lowest energy that is looked at, so no onset is given. A clear window, in which it stays under 1 just above the plasmon, is looked for only where the plasmon lies under 5 eV.", "At 633 nm, by axis, ε is −2.1 + 20i along a, 0.37 + 23i along b and 0.07 + 21i along c.", "The absorption of a small sphere of it in water has no strong, clear peak between 0.5 and 5 eV, but rises to 48 μm² per μm³ by 5 eV. The sphere's plasmon needs ε₁ near −3.5 and a small ε₂.", "From 0.3 eV, the lowest energy that is looked at, to 2.04 eV, ε₁ is negative for one polarisation and positive for another, and that is the widest of several such stretches. But to count as hyperbolic it has to be larger in size than ε₂ in both, and no such range is 0.05 eV wide. Within that stretch it comes nearest at 0.70 eV, where ε is −6.8 + 40i along a, −0.77 + 51i along b and −16 + 66i along c.", "The order of its spins splits polarisations that the structure makes alike, so its contrast between polarisations and any hyperbolic range may owe something to that order, and aren't given as values.", "The remaining notes are on the crystal's structure and ground state.", "In its magnetic order, a distortion strains the crystal by up to 0.3%, which is averaged out in the structure that is given."]}, "run_times": {"this_property": ["r²SCAN single point with independent-particle optics (14 atoms, 768 k-points, 126 bands, k·p interpolation between the k-points, spin-polarised): 2.2 min on 16 vCPUs (AMD EPYC)."]}}